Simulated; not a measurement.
{"formula": "PuBrF", "space_group": "P4/nmm", "property": "electric field gradients and quadrupole couplings", "method": {"name": "r²SCAN+U (U = 1 eV on Pu)", "program": "dft", "known_error": "In our tests on 74 crystals, none a known magnet or with a U, 83 quadrupole couplings lay typically 10% from the measured ones, but small ones can be far off, and in four salts with nearly degenerate d orbitals Fe's Mössbauer splittings were mostly 1.6 to 3 times too large."}, "notes": ["The gradients are for atoms at rest. Vzz is the tensor's principal value of largest size. A coupling is the size of eQVzz/h, for the isotope's tabulated quadrupole moment Q (Stone, IAEA, INDC(NDS)-0833, 2021).", "Spin–orbit coupling is left out, which can move the gradients at and beside Pu. In our tests it moved some heavy elements' by next to nothing, and Bi's in Bi₂Se₃ by over half.", "The gradients are those of the magnetic state, whose order, uneven filling of the orbitals or slight distortion can give a site a gradient or an asymmetry that the structure's symmetry forbids. Where it makes a site's atoms differ, the largest is given. An NQR line leaves out the hyperfine field of that order, which would split it.", "The remaining notes are on the crystal's structure and ground state.", "The ground state's moments on plutonium are the spins alone, without the orbital moments that spin–orbit coupling brings. The real moments on plutonium, and their order, may be quite different, and in many such metals they vanish.", "r²SCAN+U can choose the wrong magnetic order, or give one to a crystal that really has none."], "caution": "Some of these results are doubtful; see the notes after them.", "structure": {"origin_choice": 2, "cell": {"a": 4.211, "c": 7.331}, "sites": [["Pu", "2c", 0.25, 0.25, 0.199], ["Br", "2c", 0.25, 0.25, 0.6477], ["F", "2a", 0.75, 0.25, 0]], "relaxed_in": "r²SCAN+U (U = 1 eV on Pu)", "starting_structure": "a calculated one from the Alexandria database"}, "values": {"sites": {"Pu": {"Vzz_1e21_V_per_m2": null}, "Br": {"Vzz_1e21_V_per_m2": -3.25, "asymmetry": 0.0, "Vzz_axis": "along c (towards a neighbouring Pu)", "isotope": "79Br", "quadrupole_coupling_size_MHz": 24.3, "highest_NQR_line_MHz": 12.1}, "F": {"Vzz_1e21_V_per_m2": -0.17, "asymmetry": 0.0}}}, "ground_state": {"method": "r²SCAN+U", "program": "dft", "energy_above_hull_meV_per_atom": 0, "magnetic_order": "antiferromagnetic", "kind_of_order_is_decided_in_this_method": false}, "notes_on_the_results": {"notes": ["In 10²¹ V/m², Vzz comes out as +6.0 (asymmetry 0.00) at Pu. That isn't given as a value, since the f shell may be partly filled, and this calculation can't be relied on for which of its orbitals are filled.", "By Löwdin's projections, Br's p orbital along the axis of Vzz holds 1.78 electrons, and the two across it 1.75 each on average. These counts move charge from anions to cations, so they compare only between sites with like neighbours, and to about 0.03 electron. In our tests an imbalance of under 0.2 electron followed the gradient poorly.", "At F, a coarser mesh of k-points may change the gradient by up to a quarter, or by 0.04 × 10²¹ V/m² where it is small.", "The remaining notes are on the crystal's structure and ground state.", "The lowest calculated mixture of competing phases rests on the fitted energy of Pu, with which that metal's compounds can be off by 1 eV for each of its atoms. Alloys and other metal-rich compounds of Pu are left out in r²SCAN+U, and one of them might lower the mixture.", "The magnetic order is undecided, since the lowest states are too close to rank with confidence.", "The electrons with a U may settle in several states, and this is the lowest that a search found in this cell.", "The crystal comes out as a metal with its U, which suits insulators: a U favours moments, and an order of charges or orbitals that would open a gap can be missed.", "Spin–orbit coupling takes the ground state's density of states at the Fermi level from 0.15 to 0.00 per eV per atom."]}, "run_times": {"this_property": ["r²SCAN+U single point with electric field gradients, 2 runs (12 atoms, spin-polarised): 45 s (392 k-points) and 56 s (726 k-points) on 16 vCPUs (Intel Xeon).", "r²SCAN+U single point (12 atoms, 392 k-points, spin-polarised): 1.9 min on 16 vCPUs (Intel Xeon).", "Together these used 58 vCPU-minutes."]}}